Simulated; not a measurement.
{"series": "CHNC(CH3)NC* → CNC(CH3)NC* + H*, on the clean faces of conductors", "what_changes": "the face", "about": "These values are gathered from the members' own records, and the series may have further members that aren't given here. A pair of members is compared in the methods that have both. The methods disagree on it if two put it in opposite orders, each by more than any stated margin, and it's otherwise too close to tell if one is within that margin. Signs are counted likewise. A percentage is null where the mean size is within the margin. Agreement between methods doesn't show that they're right.", "quantities": [{"quantity": "the reaction's energy, in eV", "methods_and_checks": ["Plane-wave PAW DFT. rev-vdW-DF2 made the structures and vibrations, from starts that learned potentials proposed, and r²SCAN+rVV10, optB88-vdW and RPBE are single points on those structures. optB88-vdW is close kin to rev-vdW-DF2, so their agreement shows little, and RPBE has no dispersion, so it binds large fragments too weakly. A star marks what is adsorbed. Each fragment is alone in its cell on a clean face, where a film that grows is crowded and rough. Energies are electronic, with no zero-point energy unless they say so. Against 9 binding energies of H, O and small molecules on Ru, Rh and Ir, derived from measurements, the mean absolute error was 0.33 eV (29% of the mean size) in rev-vdW-DF2, 0.49 (43%) in r²SCAN+rVV10, 0.33 (29%) in optB88-vdW and 0.29 (25%) in RPBE. In rev-vdW-DF2, all of them were too strong. RPBE's error is mostly that of NH₃ and two alkanes, which it binds too weakly or not at all. In rev-vdW-DF2, 7 differences between them of over 0.2 eV (0.61 on average) were 25% off, and 100% had the right sign. So rev-vdW-DF2 missed our pass mark (0.2 eV and 25%, with differences under 50% off and 85% right in sign). Trends between faces are barely tested. No measured case had a halogen, a precursor or a large ligand, or was on Mo or a compound."], "members": [{"member": "Co(0001)", "rev-vdW-DF2": -0.55, "r²SCAN+rVV10": -0.6, "optB88-vdW": -0.53, "RPBE": -0.7}, {"member": "CoSi(100)", "rev-vdW-DF2": 0.4, "r²SCAN+rVV10": 0.41, "optB88-vdW": 0.37, "RPBE": 0.12}, {"member": "Ni(111)", "rev-vdW-DF2": -0.72, "r²SCAN+rVV10": -0.7, "optB88-vdW": -0.7, "RPBE": -0.85}, {"member": "Rh(111)", "rev-vdW-DF2": -0.32, "r²SCAN+rVV10": -0.38, "optB88-vdW": -0.28, "RPBE": -0.45}, {"member": "Ru(0001)", "rev-vdW-DF2": -0.25, "r²SCAN+rVV10": -0.33, "optB88-vdW": -0.22, "RPBE": -0.37}, {"member": "Ru(10-15)", "rev-vdW-DF2": -0.46, "r²SCAN+rVV10": -0.51, "optB88-vdW": -0.44, "RPBE": -0.55}], "agreement": {"margin": 0.05, "all methods but RPBE": {"on_each_member's_sign": {"agree": 6, "disagree": 0}, "on_each_pair's_order": {"agree": 14, "disagree": 0, "too_close_to_tell": 1}}, "all methods": {"on_each_member's_sign": {"agree": 6, "disagree": 0}, "on_each_pair's_order": {"agree": 14, "disagree": 0, "too_close_to_tell": 1}}, "r²SCAN+rVV10 against rev-vdW-DF2": {"on_each_member's_sign": {"agree": 6, "disagree": 0}, "on_each_pair's_order": {"agree": 14, "disagree": 0, "too_close_to_tell": 1}, "mean_difference": -0.035, "mean_absolute_difference_as_percent_of_the_mean_size": 10.0, "mean_absolute_difference_in_changes_between_members_as_percent_of_their_mean_size": 10.7}, "optB88-vdW against rev-vdW-DF2": {"on_each_member's_sign": {"agree": 6, "disagree": 0}, "on_each_pair's_order": {"agree": 15, "disagree": 0}, "mean_difference": 0.0167, "mean_absolute_difference_as_percent_of_the_mean_size": 5.9, "mean_absolute_difference_in_changes_between_members_as_percent_of_their_mean_size": 5.7}, "RPBE against rev-vdW-DF2": {"on_each_member's_sign": {"agree": 6, "disagree": 0}, "on_each_pair's_order": {"agree": 15, "disagree": 0}, "mean_difference": -0.15, "mean_absolute_difference_as_percent_of_the_mean_size": 33.3, "mean_absolute_difference_in_changes_between_members_as_percent_of_their_mean_size": 15.7}}}, {"quantity": "the barrier, as the rise from the reactants to the highest of them, the top and the products, in eV", "methods_and_checks": ["Plane-wave PAW DFT. rev-vdW-DF2 made the structures and vibrations, from starts that learned potentials proposed, and r²SCAN+rVV10, optB88-vdW and RPBE are single points on those structures. optB88-vdW is close kin to rev-vdW-DF2, so their agreement shows little, and RPBE has no dispersion, so it binds large fragments too weakly. A star marks what is adsorbed. Each fragment is alone in its cell on a clean face, where a film that grows is crowded and rough. Energies are electronic, with no zero-point energy unless they say so. Against 15 barriers of small molecules on Ru, Rh, Ir and NiAl, derived from measurements (three are those of functionals that match molecular beams, one of them RPBE), the mean absolute error was 0.41 eV (46% of the mean size) in rev-vdW-DF2, 0.50 (55%) in r²SCAN+rVV10, 0.35 (39%) in optB88-vdW and 0.16 (18%) in RPBE. On average rev-vdW-DF2 put the 7 from the gas 0.56 eV (77%) too low, the 5 splittings on the surface 0.29 eV (31%) too low and the 3 recombinations 0.28 eV (22%) too high. In rev-vdW-DF2, 29 differences between them of over 0.2 eV (0.87 on average) were 58% off, and 86% had the right sign. So rev-vdW-DF2 missed our pass mark (0.2 eV and 25%, with differences under 50% off and 85% right in sign). RPBE met it. Trends between faces are barely tested. No measured case had a halogen, a precursor or a large ligand, or was on Mo or a silicide."], "members": [{"member": "Co(0001)", "rev-vdW-DF2": 0.23, "r²SCAN+rVV10": 0.12, "optB88-vdW": 0.27, "RPBE": 0.07}, {"member": "CoSi(100)", "rev-vdW-DF2": 0.77, "r²SCAN+rVV10": 0.78, "optB88-vdW": 0.8, "RPBE": 0.52}, {"member": "Ni(111)", "rev-vdW-DF2": 0.18, "r²SCAN+rVV10": 0.17, "optB88-vdW": 0.22, "RPBE": 0.03}, {"member": "Rh(111)", "note": "On the lowest proposed path DFT found no saddle, and its start relaxed straight to the products. ", "optB88-vdW": 0.74, "RPBE": 0.54}, {"member": "Ru(0001)", "rev-vdW-DF2": 0.38, "r²SCAN+rVV10": 0.17, "optB88-vdW": 0.47, "RPBE": 0.57}, {"member": "Ru(10-15)", "rev-vdW-DF2": 0.51, "r²SCAN+rVV10": 0.53, "optB88-vdW": 0.47, "RPBE": 0.27}]}]}